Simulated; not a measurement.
{"formula": "K2EuNb5O15", "space_group": "Pbam", "property": "effective masses", "method": {"name": "r²SCAN without spin–orbit coupling or phonons, as the bare bands' conductivity masses, averaged over each edge's carriers at 300 K", "program": "The DFT code and BoltzTraP2 26.3.1"}, "notes": ["A carrier's mass is the harmonic mean over directions.", "The distance to the next band is the least at one k-point, among the states within 0.1 eV of the edge.", "A density-of-states mass is that of one band with both spins which would hold as many carriers.", "Spin–orbit coupling on its heavy atoms can change the masses markedly.", "The moments are held in their order, which a real crystal may have lost at 300 K. Another order, even of nearly the same energy, can halve or double a heavy mass.", "Values are capped at 50 mₑ. A heavier mass is only rough, and the interpolation's noise can make it far too light.", "Coordinates of k are in the reciprocal axes of the conventional cell.", "The remaining notes are on the crystal's structure and ground state.", "r²SCAN puts Eu's filled 4f levels too high, which narrows the gap of a compound of divalent Eu or closes it, and its volume can be 5% too small. It also binds trivalent Eu too weakly, by about 0.6 eV for each Eu atom beyond its usual error, in our test against measurement.", "Beside the open 4f shell of trivalent Ce, Eu or Yb, the gap in r²SCAN usually opens at the 4f levels, and was 4 to 8 times too narrow in our tests on five oxides.", "r²SCAN can choose the wrong magnetic order, or give one to a crystal that really has none."], "caution": "Some of these results are doubtful; see the notes after them.", "structure": {"cell": {"a": 12.525, "b": 12.668, "c": 3.901}, "sites": [["K", "4g", 0.1652, 0.3228, 0], ["Eu", "2a", 0, 0, 0], ["Nb", "2d", 0, 0.5, 0.5], ["Nb", "4h", 0.0723, 0.7891, 0.5], ["Nb", "4h", 0.2154, 0.0785, 0.5], ["O", "2c", 0, 0.5, 0], ["O", "4g", 0.0837, 0.8129, 0], ["O", "4g", 0.1899, 0.0737, 0], ["O", "4h", 0.0045, 0.6547, 0.5], ["O", "4h", 0.0691, 0.1528, 0.5], ["O", "4h", 0.1128, 0.9499, 0.5], ["O", "4h", 0.1604, 0.4936, 0.5], ["O", "4h", 0.2151, 0.7145, 0.5]], "relaxed_in": "r²SCAN", "starting_structure": "a calculated one from the Materials Project"}, "values": {"electron_mass_mₑ": 27, "electron_masses_by_direction_mₑ": {"along c": 9.5, "along a": "over 50", "along b": "over 50"}, "electron_density_of_states_mass_mₑ": 12, "effective_density_of_conduction_states_at_300_K_per_cm3": 9.8e+20, "conduction_bottom_at": "zone-boundary point k = (0.5, 0.5, 0)", "distance_to_the_next_conduction_band_of_its_spin_eV": 0.0, "distance_to_the_conduction_bottom_of_the_other_spin_eV": 1.73, "hole_mass_mₑ": 5.7, "hole_masses_by_direction_mₑ": {"along c": 2.2, "along b": 25, "along a": 30}, "hole_density_of_states_mass_mₑ": 7.2, "effective_density_of_valence_states_at_300_K_per_cm3": 4.9e+20, "valence_top_at": "near k = (0.5, 0.5, 0.32)", "distance_to_the_next_valence_band_of_its_spin_eV": 0.0, "distance_to_the_valence_top_of_the_other_spin_eV": 0.16}, "ground_state": {"method": "r²SCAN", "program": "dft", "energy_above_hull_meV_per_atom": 4, "magnetic_order": "ferromagnetic", "kind_of_order_is_decided_in_this_method": false}, "notes_on_the_results": {"notes": ["Electrons, whose edge lies at the zone-boundary point k = (0.5, 0.5, 0): 9.54 mₑ along c, 320 along a and 510 along b, with a harmonic mean of 27.3. Their density-of-states mass, that of one band with both spins which would hold as many carriers as all their valleys do, is 11.5 mₑ. Two bands of one spin meet at the edge, to within 5 meV. The other spin's edge lies about 1.73 eV higher.", "Two bands of one spin meet at the valence top, to within 5 meV.", "HSE06 puts the valence top at zone-boundary point k = (0, 0, 0.5), so the holes' masses may differ from these.", "The gap of these bands, 0.46 eV, is well under HSE06's, 2.55, so their edges may be other states than the real ones, or have other shapes.", "The remaining notes are on the crystal's structure and ground state.", "The crystal's relaxation began in space group P4/mbm with 46 atoms in the primitive cell, and didn't keep that symmetry.", "Its Eu has a moment of about 6 μB, which marks it as trivalent, or nearly so. The real trivalent ion has no moment in its ground state, since its orbital moment, which is left out here, cancels its spin. r²SCAN also puts its one empty majority-spin 4f level at or just above the Fermi level, which closes any real gap or makes it far too narrow.", "The magnetic order is undecided, since no other order was obtained on this structure."], "on_the_method": {"known_error": "We have no test on magnets or on bands as narrow as its electrons' and holes', whose masses depend strongly on the functional, and whose real carriers often hop as small polarons."}}, "run_times": {"this_property": ["r²SCAN single point with band energies, 7 runs (46 atoms, 90 k-points, spin-polarised): from 54 s (bands at 28 k-points) to 2.9 min (bands at 160 k-points) on 16 vCPUs (AMD EPYC), summing to 15 min.", "BoltzTraP2, band interpolation and Boltzmann transport (46 atoms, 22 bands, 272 irreducible k-points): 6 s on 4 vCPUs (AMD EPYC).", "Together these used 3.9 vCPU-hours."]}}